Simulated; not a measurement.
{"conductor": "TiSi2 (C54)", "space_group": "Fddd", "boundary": "(131) twin boundary", "disorientation_deg": 67, "guest": "Mg in place of Ti", "series": ["The resistance that guests add to the (131) twin boundary of TiSi2 (C54)", "The resistance that Mg adds to conductors' grain boundaries"], "method": "Landauer transmission at zero bias between two semi-infinite perfect crystals, from plane-wave PAW DFT in our DFT code, in r²SCAN, PBEsol and LAK (the meta-GGA of Lebeda, Aschebrock and Kümmel), all on one structure. The junction's potential comes from a slab of 132 atoms, with about 15 Å or more of each crystal, k-points that span 38 Å or more, a Gaussian smearing of 0.1 eV and no search for lower electronic states. Each crystal's potential comes from a bulk run of its own. The plane waves fade out smoothly around 360 eV in r²SCAN, 330 eV in PBEsol and 570 eV in LAK. The conductance per area, G, is averaged over the electrons' energies at 300 K, with the atoms at rest, and is summed over 836 inequivalent k-points in r²SCAN, which the program refined. With G₁ and G₂ the perfect crystals' ballistic conductances, the specific resistance is 1/G − (1/G₁ + 1/G₂)/2, a formula that takes the arriving electrons' directions to be randomised. 1 fΩ m² is 10⁻¹⁵ Ω m². Those sizes and methods are of the cell with 2.74 guests per nm². The clean boundary has the same cutoffs, in its own repeat.", "structure_found_by": "The clean boundary is flat, ordered and at 0 K. 1,175 trials on interatomic potentials, ranked by the learned potential PET-MAD, proposed its forms, at the crystal's own composition. r²SCAN relaxed the best in a periodic bicrystal, whose boundaries are about 14 Å apart, and this is the lowest that ended soundly, or the simplest that ties with it. It was then set between two perfect crystals at r²SCAN's lattice, which were held at the offset of that bicrystal's grains, and r²SCAN relaxed the 21 Å between them again, in a slab with about 7 Å or more of each. At 1.37 guests per nm², a learned potential proposed the guest's sites, r²SCAN relaxed 6 of them, and the lowest sound one was taken. Each denser cell starts from that site in a smaller repeat, with no new search, so it needn't be the lowest form at its coverage, and whether it would form wasn't calculated. Every cell was relaxed as a bicrystal with guests at one of its two boundaries, whose grains could part and slide, and then between perfect crystals as the clean one was. The guests are an ordered array, and not a random one. The dilute guest had no moment over 0.1 μB, so no cell has spin.", "tests": "On 15 ordered grain boundaries in 11 conductors, 25 Å of each crystal in the slab changed the resistance by at most 0.5%. Relaxing a region about 10 Å thicker around each of those boundaries changed its resistance by at most 2%. As a second code, SIESTA with TBtrans repeated 200 of our smaller ordered boundaries in PBEsol, on the same structures and by the same formula. Of those, 95 had a guest, and 183 were drawn at random. It gave no result on 2 more. Our DFT code's whole resistance differed from SIESTA's by a median 1.3%, and by at most 20%. In seven null tests, in which the guest was the host's own atom in a shaken supercell, the resistance came within 1.5% of the clean boundary's, and our margin for a real change is twice that. Without the refined run, what the guests add in the main method moved by a median 0.2% of the clean boundary's resistance, and by at most 3%, in 51 cells of 19 cases. A null test at copper's coherent twin was then 3.6% off, so without that run the margin is 7% at a boundary that reflects under a tenth.", "lab_check": "We found no usable measurement of what a known amount of an impurity adds to a boundary's resistance. On elemental metals' clean boundaries this method missed its lab check, as in earlier studies, since real polycrystals resisted up to several times as much.", "the_dilute_site": {"about": "In r²SCAN, PBEsol and RPBE, on r²SCAN's structures, scaled to each method's lattice, at a fixed length and at 0 K. A negative energy favours the boundary over the guest's lowest such site in the bulk. In 20 tests, twice the area moved such an energy by about 0.04 eV on average (3 to 6% of the mean size), and by 0.2 eV at most. The lab check above isn't of these energies.", "sort": "in place of Ti", "distance_from_the_boundary's_plane_A": 1.93, "segregation_energy_eV": {"r²SCAN": -0.5, "PBEsol": -0.49, "RPBE": -0.48}}, "by_coverage": [{"guests_per_nm2": 1.37, "guests'_spacing_along_their_rows_and_between_those_A": [8.3, 8.8], "doubts": ["Some of these results are doubtful; see the notes after them."], "results": {"r²SCAN": {"specific_resistance_fOhm_m2": 1.97, "conductance_per_fOhm_m2": 0.2796, "perfect_crystal's_ballistic_conductance_per_fOhm_m2": 0.624, "percent_of_channels_reflected": 55.2, "program's_estimate_of_the_k_sum's_error_in_the_conductance_percent": 0.7}, "PBEsol": {"specific_resistance_fOhm_m2": 1.97, "conductance_per_fOhm_m2": 0.2799, "perfect_crystal's_ballistic_conductance_per_fOhm_m2": 0.623, "percent_of_channels_reflected": 55.1, "program's_estimate_of_the_k_sum's_error_in_the_conductance_percent": 0.7}, "LAK": {"specific_resistance_fOhm_m2": 1.94, "conductance_per_fOhm_m2": 0.2834, "perfect_crystal's_ballistic_conductance_per_fOhm_m2": 0.628, "percent_of_channels_reflected": 54.9, "program's_estimate_of_the_k_sum's_error_in_the_conductance_percent": 0.7}}, "clean_boundary's_specific_resistance_fOhm_m2": {"r²SCAN": 1.94, "PBEsol": 1.92, "LAK": 1.91}, "added_resistance_fOhm_m2": {"r²SCAN": 0.03, "PBEsol": 0.05, "LAK": 0.03}, "added_as_percent_of_the_clean": {"r²SCAN": 2, "PBEsol": 2, "LAK": 1}, "agreement": "The change is within our margin of 3% in every method.", "in_r²SCAN": {"guest's_neighbours_within_1.25_times_its_shortest_bonds_A": {"Si": [2.54, 2.6, 2.62, 2.69, 2.7, 2.82, 2.84, 2.85, 2.87, 2.93], "Ti": [3.1, 3.14, 3.18]}, "widening_over_the_clean_boundary_A": 0.06, "grains'_slide_from_the_start_A": 0.07, "largest_change_in_a_distance_under_3.5_A_from_the_start_A": 0.09, "guest's_Bader_charge_e": 1.62}, "notes_on_the_results": {"doubts": ["In r²SCAN and PBEsol and LAK this cell or the clean one lacks the second, refined self-consistent run, so their difference is less sure."]}}, {"guests_per_nm2": 2.74, "guests'_spacing_along_their_rows_and_between_those_A": [4.9, 7.5], "doubts": ["Some of these results are doubtful; see the notes after them."], "results": {"r²SCAN": {"specific_resistance_fOhm_m2": 2.12, "conductance_per_fOhm_m2": 0.269, "perfect_crystal's_ballistic_conductance_per_fOhm_m2": 0.624, "percent_of_channels_reflected": 56.9, "program's_estimate_of_the_k_sum's_error_in_the_conductance_percent": 0.7}, "PBEsol": {"specific_resistance_fOhm_m2": 2.14, "conductance_per_fOhm_m2": 0.2669, "perfect_crystal's_ballistic_conductance_per_fOhm_m2": 0.623, "percent_of_channels_reflected": 57.1, "program's_estimate_of_the_k_sum's_error_in_the_conductance_percent": 0.7}, "LAK": {"specific_resistance_fOhm_m2": 2.04, "conductance_per_fOhm_m2": 0.2753, "perfect_crystal's_ballistic_conductance_per_fOhm_m2": 0.628, "percent_of_channels_reflected": 56.2, "program's_estimate_of_the_k_sum's_error_in_the_conductance_percent": 0.7}}, "clean_boundary's_specific_resistance_fOhm_m2": {"r²SCAN": 1.94, "PBEsol": 1.92, "LAK": 1.91}, "added_resistance_fOhm_m2": {"r²SCAN": 0.17, "PBEsol": 0.22, "LAK": 0.13}, "added_as_percent_of_the_clean": {"r²SCAN": 9, "PBEsol": 11, "LAK": 7}, "agreement": "All 3 methods with a value have it raise the resistance, by 7% to 11%.", "in_r²SCAN": {"guest's_neighbours_within_1.25_times_its_shortest_bonds_A": {"Si": [2.54, 2.59, 2.63, 2.7, 2.71, 2.79, 2.83, 2.85, 2.9, 2.97], "Ti": [3.06, 3.12, 3.17]}, "widening_over_the_clean_boundary_A": 0.09, "grains'_slide_from_the_start_A": 0.15, "largest_change_in_a_distance_under_3.5_A_from_the_start_A": 0.18, "guest's_Bader_charge_e": 1.62}, "notes_on_the_results": {"doubts": ["In r²SCAN and PBEsol and LAK this cell or the clean one lacks the second, refined self-consistent run, so their difference is less sure."]}}], "the_boundary": {"about": "In r²SCAN, for the clean boundary in the periodic bicrystal. A bond joins unlike atoms within 3.47 Å. An atom is disturbed if its neighbours lie, as a root mean square, over a tenth of the shortest bond from their places in either grain.", "lattice_constants_A": [4.779, 8.228, 8.521], "energy_J_m2": 0.543, "excess_volume_A3_per_A2": -0.03, "repeat's_area_A2": 36.6, "the_boundary's_plane_is": "no mirror or glide plane", "disturbed_atoms_per_nm2": 32.8, "net_bonds_missing_per_nm2": 2.7, "shortest_distances_A": {"bicrystal": {"Si–Si": 2.42, "Si–Ti": 2.49, "Ti–Ti": 3.11}, "bulk": {"Si–Si": 2.52, "Si–Ti": 2.55, "Ti–Ti": 3.19}}}, "structure_at_2.74_guests_per_nm2": {"guest's_place_among_the_atoms_between_counted_from_0": 21, "repeat_in_the_plane_A": [[4.885, 0.0, 0.0], [1.3787, 7.4844, 0.0]], "lower_crystal": {"fills_the_heights_below_A": 2.967, "vectors_A": [[-4.885, 0.0, 0.0], [-1.3787, -7.4844, 0.0], [-2.5475, -3.482, 2.2912]], "atoms_A": [["Ti", 2.504, 3.432, 12.418], ["Ti", 3.777, 4.042, 9.554], ["Si", 5.051, 3.917, 5.573], ["Si", 5.051, 5.387, 7.807], ["Si", 3.777, 2.515, 7.235], ["Si", 3.777, 5.568, 11.874]]}, "atoms_between_A": [["Si", 3.885, 4.867, 3.231], ["Ti", 5.052, 2.394, 3.259], ["Si", 2.713, 7.4, 3.288], ["Si", 1.441, 6.008, 4.944], ["Ti", 2.611, 3.523, 4.982], ["Si", 3.78, 1.048, 5.006], ["Si", 1.339, 1.382, 5.512], ["Ti", 3.883, 6.392, 5.544], ["Si", 5.056, 3.92, 5.564], ["Si", 3.782, 2.522, 7.224], ["Ti", 0.063, 0.037, 7.26], ["Si", 2.608, 5.056, 7.298], ["Si", 5.048, 5.399, 7.806], ["Ti", 1.335, 2.916, 7.848], ["Si", 2.503, 0.441, 7.884], ["Si", 2.604, 6.48, 9.446], ["Si", 4.884, 1.571, 9.493], ["Ti", 3.773, 4.06, 9.55], ["Si", 2.518, 1.94, 10.067], ["Si", 1.332, 4.433, 10.16], ["Ti", 5.052, 6.908, 10.233], ["Mg", 1.269, 0.479, 11.805], ["Si", 4.88, 3.166, 11.824], ["Si", 3.742, 5.51, 12.056], ["Si", 3.755, 1.085, 12.395], ["Si", 1.283, 5.704, 12.429], ["Ti", 2.432, 3.354, 12.456], ["Si", 0.906, 1.993, 14.163], ["Ti", 4.781, 4.436, 14.219], ["Si", 3.579, 6.813, 14.303], ["Si", 5.981, 6.606, 14.786], ["Ti", 3.408, 1.526, 14.852], ["Si", 2.346, 3.978, 14.948], ["Ti", 1.03, 0.431, 16.456], ["Si", 3.593, 5.448, 16.479], ["Si", 4.73, 2.907, 16.554], ["Si", 2.286, 2.569, 17.061], ["Ti", 1.146, 5.032, 17.066], ["Si", 3.48, 0.026, 17.142], ["Si", 4.75, 1.417, 18.799], ["Ti", 3.574, 3.888, 18.821], ["Si", 2.4, 6.374, 18.835], ["Si", 4.846, 6.027, 19.353], ["Ti", 2.308, 1.023, 19.378], ["Si", 1.133, 3.504, 19.409], ["Si", 2.405, 4.899, 21.068], ["Ti", 6.119, 7.374, 21.099], ["Si", 3.574, 2.365, 21.134], ["Si", 1.132, 2.027, 21.639], ["Ti", 4.845, 4.503, 21.665], ["Si", 3.678, 6.981, 21.698], ["Si", 3.572, 0.894, 23.358], ["Ti", 2.405, 3.375, 23.389], ["Si", 1.236, 5.849, 23.41]], "upper_crystal": {"fills_the_heights_above_A": 23.675, "vectors_A": [[4.885, 0.0, 0.0], [1.3787, 7.4844, 0.0], [2.5475, 3.482, 2.2912]], "atoms_A": [["Ti", 3.678, 3.982, 26.252], ["Ti", 2.404, 3.371, 23.388], ["Si", 1.131, 3.496, 19.408], ["Si", 1.131, 2.026, 21.642], ["Si", 2.404, 4.898, 21.069], ["Si", 2.404, 1.845, 25.708]]}}, "run_times": ["r²SCAN relaxation between two leads, in our DFT code (90 atoms): 16 s on one H200.", "r²SCAN relaxation of a bicrystal and its third vector, in our DFT code, 2 runs (144 atoms): 138 to 300 s each on 32 vCPUs (AMD EPYC, Intel Xeon).", "r²SCAN relaxation between two leads, in our DFT code, 2 runs (90 to 180 atoms): 163 to 242 s each on 32 vCPUs (AMD EPYC, Intel Xeon).", "r²SCAN transmission in our DFT code, 3 runs (132 to 264 atoms): 889 to 3,469 s each on 32 vCPUs (AMD EPYC).", "PBEsol transmission in our DFT code, 3 runs (132 to 264 atoms): 740 to 2,028 s each on 32 vCPUs (AMD EPYC).", "LAK transmission in our DFT code, 3 runs (132 to 264 atoms): 2,499 to 4,106 s each on 32 vCPUs (AMD EPYC, Intel Xeon).", "r²SCAN relaxation of a bicrystal and its third vector, in our DFT code, 2 runs (72 atoms): 118 to 150 s each on 16 vCPUs (Intel Xeon, Intel Xeon Platinum 8375C)."]}